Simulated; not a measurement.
{"series": "Ions by the loss of X from As(NEt2)X2, in the gas", "what_changes": "the ligand X", "about": "These values are gathered from the members' own records, and the series may have further members that aren't given here. A pair of members is compared in the methods that have both. The methods disagree on it if two put it in opposite orders, each by more than any stated margin, and it's otherwise too close to tell if one is within that margin. Signs are counted likewise. A percentage is null where the mean size is within the margin. Agreement between methods doesn't show that they're right.", "quantities": [{"quantity": "the threshold at 0 K of dissociative attachment, with the electron on what is lost, in eV", "methods_and_checks": ["A threshold is the least energy that an electron has to bring for the parts at rest, with no barrier or resonance calculated, and a negative one means that the step gives out energy. Single points in PySCF, in a triple-zeta basis with diffuse functions (quadruple zeta for CCSD(T)), on ωB97X-D3(BJ) structures, with a shared spin–orbit shift and, unless the value is vertical, zero-point energy. A member may never have been made. Each ion has the lowest form that any start reached. Other isomers weren't searched for, and may lie lower. Thresholds of attachment aren't checked against measurements."], "members": [{"member": "e⁻ + AsH2(NEt2) → AsH(NEt2) + H⁻ (X = H)", "ωB97M-V": 2.03, "PBE0-D3(BJ)": 2.11, "r²SCAN-D4": 2.01, "B2GP-PLYP-D3(BJ)": 2.2, "CCSD(T)": 2.1}, {"member": "e⁻ + AsMe2(NEt2) → AsMe(NEt2) + CH3⁻ (X = Me)", "ωB97M-V": 2.53, "PBE0-D3(BJ)": 2.58, "r²SCAN-D4": 2.44, "B2GP-PLYP-D3(BJ)": 2.55, "CCSD(T)": 2.54}, {"member": "e⁻ + AsCl2(NEt2) → AsCl(NEt2) + Cl⁻ (X = Cl)", "ωB97M-V": -0.27, "PBE0-D3(BJ)": -0.22, "r²SCAN-D4": -0.27, "B2GP-PLYP-D3(BJ)": -0.24, "CCSD(T)": -0.22}], "agreement": {"margin": 0.05, "all methods": {"on_each_member's_sign": {"agree": 3, "disagree": 0}, "on_each_pair's_order": {"agree": 3, "disagree": 0}}, "PBE0-D3(BJ) against ωB97M-V": {"on_each_member's_sign": {"agree": 3, "disagree": 0}, "on_each_pair's_order": {"agree": 3, "disagree": 0}, "mean_difference": 0.06, "mean_absolute_difference_as_percent_of_the_mean_size": 3.7, "mean_absolute_difference_in_changes_between_members_as_percent_of_their_mean_size": 1.1}, "r²SCAN-D4 against ωB97M-V": {"on_each_member's_sign": {"agree": 3, "disagree": 0}, "on_each_pair's_order": {"agree": 3, "disagree": 0}, "mean_difference": -0.0367, "mean_absolute_difference_as_percent_of_the_mean_size": 2.3, "mean_absolute_difference_in_changes_between_members_as_percent_of_their_mean_size": 3.2}, "B2GP-PLYP-D3(BJ) against ωB97M-V": {"on_each_member's_sign": {"agree": 3, "disagree": 0}, "on_each_pair's_order": {"agree": 3, "disagree": 0}, "mean_difference": 0.0733, "mean_absolute_difference_as_percent_of_the_mean_size": 4.6, "mean_absolute_difference_in_changes_between_members_as_percent_of_their_mean_size": 5.4}, "CCSD(T) against ωB97M-V": {"on_each_member's_sign": {"agree": 3, "disagree": 0}, "on_each_pair's_order": {"agree": 3, "disagree": 0}, "mean_difference": 0.0433, "mean_absolute_difference_as_percent_of_the_mean_size": 2.7, "mean_absolute_difference_in_changes_between_members_as_percent_of_their_mean_size": 2.1}}}, {"quantity": "the threshold at 0 K of dissociative ionisation, in eV", "methods_and_checks": ["A threshold is the least energy that an electron has to bring for the parts at rest, with no barrier or resonance calculated, and a negative one means that the step gives out energy. Single points in PySCF, in a triple-zeta basis with diffuse functions (quadruple zeta for CCSD(T)), on ωB97X-D3(BJ) structures, with a shared spin–orbit shift and, unless the value is vertical, zero-point energy. A member may never have been made. Each ion has the lowest form that any start reached. Other isomers weren't searched for, and may lie lower. The check that follows covers only the members that are marked as within it. On 16 measured thresholds of dissociative ionisation (of halomethanes, three hydrides and three carbonyls), ωB97M-V is off by a mean of 0.25 eV (2.1%), which passes the limit of 3% that was set beforehand, as do its trends."], "members": [{"member": "e⁻ + AsH2(NEt2) → AsH(NEt2)⁺ + H + 2 e⁻ (X = H)", "ωB97M-V": 9.38, "PBE0-D3(BJ)": 9.31, "r²SCAN-D4": 9.3, "B2GP-PLYP-D3(BJ)": 9.19, "CCSD(T)": 9.32}, {"member": "e⁻ + AsMe2(NEt2) → AsMe(NEt2)⁺ + CH3 + 2 e⁻ (X = Me)", "ωB97M-V": 8.79, "PBE0-D3(BJ)": 8.73, "r²SCAN-D4": 8.53, "B2GP-PLYP-D3(BJ)": 8.62, "CCSD(T)": 8.73}, {"member": "e⁻ + AsCl2(NEt2) → AsCl(NEt2)⁺ + Cl + 2 e⁻ (X = Cl)", "ωB97M-V": 9.96, "PBE0-D3(BJ)": 9.95, "r²SCAN-D4": 9.9, "B2GP-PLYP-D3(BJ)": 9.8, "CCSD(T)": 9.86}], "agreement": {"margin": 0.05, "all methods": {"on_each_member's_sign": {"agree": 3, "disagree": 0}, "on_each_pair's_order": {"agree": 3, "disagree": 0}}, "PBE0-D3(BJ) against ωB97M-V": {"on_each_member's_sign": {"agree": 3, "disagree": 0}, "on_each_pair's_order": {"agree": 3, "disagree": 0}, "mean_difference": -0.0467, "mean_absolute_difference_as_percent_of_the_mean_size": 0.5, "mean_absolute_difference_in_changes_between_members_as_percent_of_their_mean_size": 5.1}, "r²SCAN-D4 against ωB97M-V": {"on_each_member's_sign": {"agree": 3, "disagree": 0}, "on_each_pair's_order": {"agree": 3, "disagree": 0}, "mean_difference": -0.133, "mean_absolute_difference_as_percent_of_the_mean_size": 1.4, "mean_absolute_difference_in_changes_between_members_as_percent_of_their_mean_size": 17.1}, "B2GP-PLYP-D3(BJ) against ωB97M-V": {"on_each_member's_sign": {"agree": 3, "disagree": 0}, "on_each_pair's_order": {"agree": 3, "disagree": 0}, "mean_difference": -0.173, "mean_absolute_difference_as_percent_of_the_mean_size": 1.8, "mean_absolute_difference_in_changes_between_members_as_percent_of_their_mean_size": 2.6}, "CCSD(T) against ωB97M-V": {"on_each_member's_sign": {"agree": 3, "disagree": 0}, "on_each_pair's_order": {"agree": 3, "disagree": 0}, "mean_difference": -0.0733, "mean_absolute_difference_as_percent_of_the_mean_size": 0.8, "mean_absolute_difference_in_changes_between_members_as_percent_of_their_mean_size": 3.4}}}, {"quantity": "the threshold at 0 K of dissociative attachment, with the electron on what remains, in eV", "methods_and_checks": ["A threshold is the least energy that an electron has to bring for the parts at rest, with no barrier or resonance calculated, and a negative one means that the step gives out energy. Single points in PySCF, in a triple-zeta basis with diffuse functions (quadruple zeta for CCSD(T)), on ωB97X-D3(BJ) structures, with a shared spin–orbit shift and, unless the value is vertical, zero-point energy. A member may never have been made. Each ion has the lowest form that any start reached. Other isomers weren't searched for, and may lie lower. Thresholds of attachment aren't checked against measurements."], "members": [{"member": "e⁻ + AsH2(NEt2) → AsH(NEt2)⁻ + H (X = H)", "ωB97M-V": 1.85, "PBE0-D3(BJ)": 1.82, "r²SCAN-D4": 1.83, "B2GP-PLYP-D3(BJ)": 1.84, "CCSD(T)": 1.83}, {"member": "e⁻ + AsMe2(NEt2) → AsMe(NEt2)⁻ + CH3 (X = Me)", "ωB97M-V": 1.88, "PBE0-D3(BJ)": 1.88, "r²SCAN-D4": 1.68, "B2GP-PLYP-D3(BJ)": 1.85, "CCSD(T)": 1.81}, {"member": "e⁻ + AsCl2(NEt2) → AsCl(NEt2)⁻ + Cl (X = Cl)", "ωB97M-V": 1.89, "PBE0-D3(BJ)": 1.99, "r²SCAN-D4": 2.0, "B2GP-PLYP-D3(BJ)": 1.91, "CCSD(T)": 1.83}], "agreement": {"margin": 0.05, "all methods": {"on_each_member's_sign": {"agree": 3, "disagree": 0}, "on_each_pair's_order": {"agree": 0, "disagree": 1, "too_close_to_tell": 2}}, "PBE0-D3(BJ) against ωB97M-V": {"on_each_member's_sign": {"agree": 3, "disagree": 0}, "on_each_pair's_order": {"agree": 0, "disagree": 0, "too_close_to_tell": 3}, "mean_difference": 0.0233, "mean_absolute_difference_as_percent_of_the_mean_size": 2.3, "mean_absolute_difference_in_changes_between_members_as_percent_of_their_mean_size": null}, "r²SCAN-D4 against ωB97M-V": {"on_each_member's_sign": {"agree": 3, "disagree": 0}, "on_each_pair's_order": {"agree": 0, "disagree": 0, "too_close_to_tell": 3}, "mean_difference": -0.0367, "mean_absolute_difference_as_percent_of_the_mean_size": 5.9, "mean_absolute_difference_in_changes_between_members_as_percent_of_their_mean_size": null}, "B2GP-PLYP-D3(BJ) against ωB97M-V": {"on_each_member's_sign": {"agree": 3, "disagree": 0}, "on_each_pair's_order": {"agree": 0, "disagree": 0, "too_close_to_tell": 3}, "mean_difference": -0.00667, "mean_absolute_difference_as_percent_of_the_mean_size": 1.1, "mean_absolute_difference_in_changes_between_members_as_percent_of_their_mean_size": null}, "CCSD(T) against ωB97M-V": {"on_each_member's_sign": {"agree": 3, "disagree": 0}, "on_each_pair's_order": {"agree": 0, "disagree": 0, "too_close_to_tell": 3}, "mean_difference": -0.05, "mean_absolute_difference_as_percent_of_the_mean_size": 2.7, "mean_absolute_difference_in_changes_between_members_as_percent_of_their_mean_size": null}}}]}